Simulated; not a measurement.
{"film": "amorphous In–Ga–Zn oxide (In:Ga:Zn = 1:3:6)", "defect": "one H in an oxygen vacancy", "method": "Plane-wave PAW DFT in VASP 6.6.1, with the potentials In_d, Ga_d_GW, Zn, O and H, at 450 eV, in a periodic amorphous cell of about 72 metal atoms, made self-consistent at the one k-point (¼, ¼, ¼). Each run begins with a rough one in PBEsol, which in a charged cell gives a BRMIX warning, as it starts from neutral atoms. Every run is a single point at a structure that r²SCAN relaxed in our DFT code, in a cell that a learned potential had quenched. A defect's structure is a minimum from a search about one site. It needn't be the lowest there, nor its charge the stable one. The cell has one defect for about 100 O, and a uniform background cancels any charge. Its O are matched to the perfect film's by the least movement, which also names any vacant site, and a distance from the defect is from the nearest of that site and its H. r²SCAN and LAK are meta-GGAs, and HSE06 is a screened hybrid. A quadrupole coupling, as NMR sees it, is C_Q = eQV_zz/h, where V_zz is the largest principal value in size of the electric field gradient at the nucleus, with the atoms at rest and no spin. η is that tensor's asymmetry, from 0 to 1, and near 1 the sign of C_Q means little. Q is 2.85783 for ²H, −25.58 for ¹⁷O, 772 for ¹¹⁵In, 107 for ⁷¹Ga and 122 for ⁶⁷Zn, in mb (Pyykkö, Mol. Phys. 116, 1328, 2018), the last good to 8%. The cores are frozen, so their polarisation is left out. The atoms described are any H, any hydroxyl's O, the nearest metal to any H on metal and, where electrons are trapped, the nearby metal or pair of metals whose spheres gain most s electrons in r²SCAN. Beside an H, those must also match the metals that hold the electrons in our DFT code. If that leaves no O or no metal, the most changed one is added, which is that within 4 Å whose 1s level the defect moves most, up or down. In, Ga and Zn count as bonded to O within 2.65, 2.35 and 2.5 Å, and to H within 2.45, 2.2 and 2.25, and H to O within 1.3.", "film's_making": "The film is modelled by 8 cubic, periodic and stoichiometric cells of 154 atoms, with no surface and no hydrogen of their own. A learned potential cooled each from a melt, at 10 K/ps from 1,900 to 700 K, at no pressure. r²SCAN relaxed the cells to zero pressure, though a cube keeps a shear stress of about 1 GPa, and aged them: it put a vacancy (neutral, and +2) or a proton at each O, or a hydride beside each metal atom, relaxed, undid that and relaxed again, and kept any form that was over 0.04 eV lower with no O–O or metal–metal bond. A wider search can still find lower ones. A sputtered or ALD film isn't made so, and its structure may differ.", "known_errors": "Against PySCF's r²SCAN with all electrons in 11 small molecules, the gradients at In, Ga and Zn were on average 10 to 12% too small with the usual potentials, and 2 to 4% with semicore ones, which free the next s and p shells. With either they were about 4% too small at O, and 3% too large at H. In four cells of amorphous InGaZnO₄, semicore potentials raised In's by 10%, Ga's by 9% and Zn's by 4%. No value here is corrected for that. In five defects' cells with the usual potentials, a cutoff of 600 eV or four k-points moved an element's in r²SCAN by under 1% on average. No larger cell was tried, and no second code has repeated a film.", "lab_check": "Against seven measured couplings of Zn, Ga and O in crystalline oxides and hydroxides, r²SCAN's median miss was 20%, which misses our bar of 15%, LAK's 20% and HSE06's 18%. r²SCAN's were 20 to 26% too small at three Ga, 43% at the one Zn, and up to 17% too large at three O. With semicore potentials, which we tried afterwards, its median miss was 18%. We found none at In or H, or in a film.", "series": "Quadrupole couplings: single H atoms in oxygen vacancies in amorphous In–Ga–Zn oxide (In:Ga:Zn = 1:3:6)", "cell": {"name": "cell 4, site 108", "atoms_with_no_defect": "In7 Ga21 Zn42 O84", "side_Å": 12.47, "film's_density_g/cm³": 5.44}, "charge": "−1", "hydrogen_is": "H on metal", "metals_about_the_vacant_site_in_the_perfect_film": "InGa2Zn", "atoms_within_4_Å_of_the_defect_or_described_below,_by_their_numbers_in_this_cell,_xyz_in_Å": "the vacant site: 0.47 -0.76 -1.03; H 153: 0.00 0.00 0.00; Zn 37: -1.42 -0.54 -0.65; Ga 20: 1.11 -2.28 -1.43; Ga 12: 0.85 -0.18 -2.59; In 0: 1.47 1.14 0.46; Zn 32: -0.64 -0.45 2.23; O 124: -2.18 -0.50 1.11; O 122: 1.11 0.27 2.28; O 126: 0.88 1.58 -2.08; O 73: 0.28 -3.30 -0.03; O 97: 2.96 0.37 -0.71; O 139: 0.16 2.79 0.53; O 82: -2.03 0.88 -1.83; O 135: -2.03 -2.18 -1.65; Zn 35: -0.78 2.52 -1.47; O 147: -0.70 -0.57 -3.86; O 93: 0.30 -3.26 -2.82; O 103: 3.06 -2.46 -1.62; Ga 21: -1.15 -2.28 -3.32; O 114: 2.01 -0.47 -4.00; Zn 57: 3.95 -1.25 -0.26; Zn 68: -1.64 3.04 1.29; Zn 54: -1.50 -3.98 -0.92; O 123: -0.69 -2.17 3.14; Zn 64: -0.79 -3.38 1.79; Zn 62: 3.43 1.71 -2.07", "about_this_form": ["A wider search in r²SCAN has since found a lower form at this site and charge.", "Its H is bonded as at charge +1, and metals nearby trap the two further electrons. Except in Ga-rich films with no In, such forms nearly always lie over their site's form at +1 in HSE06, even with the Fermi level at the conduction edge."], "nuclei": [{"nucleus": "²H of atom 153", "is": "an H on metal", "neighbours_(and_how_many_O_each_metal_has)": "Zn at 1.65 Å (3 O), In at 1.92 Å (5 O); nearest O at 2.50 and 2.55 Å", "C_Q_MHz": {"r²SCAN": 0.078, "LAK": 0.08, "HSE06": 0.08}, "η": {"r²SCAN": 0.09, "LAK": 0.09, "HSE06": 0.08}}, {"nucleus": "¹⁷O of atom 123", "is": "the most changed O within 4 Å", "neighbours_(and_how_many_O_each_metal_has)": "Zn at 1.82 Å (4 O), Ga at 1.82 Å (4 O), Zn at 1.94 Å (4 O)", "from_the_defect_Å": 3.88, "in_the_perfect_film": "Zn at 1.83 Å (4 O), Ga at 1.85 Å (4 O), Zn at 1.92 Å (4 O)", "moved_from_there_Å": 0.59, "in_the_perfect_film_in_r²SCAN": {"C_Q_MHz": -4.46, "η": 0.55}, "C_Q_MHz": {"r²SCAN": -5.28, "LAK": -4.96, "HSE06": -5.47}, "η": {"r²SCAN": 0.57, "LAK": 0.51, "HSE06": 0.6}}, {"nucleus": "⁶⁷Zn of atom 37", "is": "the nearest metal to an H on metal", "neighbours": "O at 1.92, 1.95 and 2.02 Å; H at 1.65 Å; nearest metal Zn at 2.99 Å", "from_the_defect_Å": 1.65, "in_the_perfect_film": "O at 1.87, 1.97, 1.98 and 2.02 Å; nearest metal Ga at 3.02 Å", "moved_from_there_Å": 0.2, "in_the_perfect_film_in_r²SCAN": {"C_Q_MHz": -15.4, "η": 0.93}, "C_Q_MHz": {"r²SCAN": 13.8, "LAK": 14.2, "HSE06": 14.1}, "η": {"r²SCAN": 0.94, "LAK": 0.91, "HSE06": 0.95}}, {"nucleus": "⁷¹Ga of atom 20", "is": "a metal with a share of the trapped electrons", "neighbours": "O at 1.89, 1.92 and 1.97 Å; nearest metal Ga at 2.41 Å", "from_the_defect_Å": 1.69, "in_the_perfect_film": "O at 1.84, 1.87, 1.87 and 1.87 Å; nearest metal Ga at 3.02 Å", "moved_from_there_Å": 0.3, "s_electrons_gained_in_r²SCAN": 0.12, "in_the_perfect_film_in_r²SCAN": {"C_Q_MHz": -8.7, "η": 0.6}, "C_Q_MHz": {"r²SCAN": -20.6, "LAK": -22.0, "HSE06": -21.8}, "η": {"r²SCAN": 0.27, "LAK": 0.23, "HSE06": 0.24}}, {"nucleus": "⁷¹Ga of atom 12", "is": "a metal with a share of the trapped electrons", "neighbours": "O at 1.83, 1.86 and 2.04 Å; nearest metal Ga at 2.41 Å", "from_the_defect_Å": 1.7, "in_the_perfect_film": "O at 1.81, 1.82, 1.90 and 1.92 Å; nearest metal Zn at 2.83 Å", "moved_from_there_Å": 0.37, "s_electrons_gained_in_r²SCAN": 0.09, "in_the_perfect_film_in_r²SCAN": {"C_Q_MHz": -23.9, "η": 0.94}, "C_Q_MHz": {"r²SCAN": 30.1, "LAK": 31.1, "HSE06": 31.2}, "η": {"r²SCAN": 0.55, "LAK": 0.58, "HSE06": 0.55}}], "other_atoms_within_4_Å": {"columns": "the atom (and its neighbours), its distance from the defect in Å, C_Q in MHz in the perfect film in r²SCAN, the same here in r²SCAN, LAK and HSE06, and η here in r²SCAN", "rows": ["In 0 (5 O and 1 H, was 6 O) 1.92 356 -236 -233 -251 0.51", "Zn 32 (4 O) 2.37 36.8 36.4 36.7 37.0 0.55", "O 124 (GaZn2) 2.50 4.98 4.92 4.60 5.07 0.55", "O 122 (InZn2) 2.55 -3.72 -3.35 -3.06 -3.52 0.77", "O 126 (InGaZn2) 2.59 -2.07 -2.61 -2.52 -2.73 0.22", "O 73 (GaZn3) 2.73 -3.26 -2.91 -2.72 -3.03 0.79", "O 97 (InZn2) 2.76 6.03 5.55 5.35 5.69 0.14", "O 139 (InGaZn2) 2.85 3.56 3.32 3.07 3.50 0.30", "O 82 (Zn4) 2.87 0.99 -1.15 -1.13 -1.18 0.49", "O 135 (InGaZn2) 2.94 2.15 1.22 1.20 -1.21 0.93", "Zn 35 (5 O) 3.02 21.7 23.4 23.9 23.8 0.42", "O 147 (Ga2Zn2) 3.07 3.53 2.65 2.57 2.72 0.81", "O 93 (Ga2Zn) 3.08 5.15 4.07 3.82 4.25 0.64", "O 103 (In2GaZn) 3.16 -3.53 1.84 1.82 1.95 0.83", "Ga 21 (4 O) 3.19 6.5 9.5 9.5 10.0 0.75", "O 114 (InGaZn) 3.36 6.22 5.29 4.95 5.49 0.50", "Zn 57 (4 O) 3.60 43.1 48.3 49.3 48.5 0.15", "Zn 68 (4 O) 3.69 19.9 20.2 20.5 20.8 0.56", "Zn 54 (4 O) 3.77 22.1 19.8 20.2 20.2 0.86", "Zn 64 (4 O) 3.90 -27.6 -28.9 -29.1 -30.4 0.45", "Zn 62 (4 O) 3.99 -22.3 -20.7 -21.2 -21.7 0.84"]}, "run_times": ["r²SCAN ground state, with core levels and field gradients, in VASP, 2 runs (154 atoms): 384 to 477 s each on 16 vCPUs (AMD EPYC, Intel Xeon).", "LAK ground state, with core levels and field gradients, in VASP (154 atoms): 688 s on 16 vCPUs (Intel Xeon).", "HSE06 ground state, with core levels and field gradients, in VASP (154 atoms): 3,703 s on 16 vCPUs (AMD EPYC)."]}